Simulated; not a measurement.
{"formula": "EuRh2P2", "space_group": "I4/mmm", "property": "surface energy and work function", "of": {"face": "(0 0 1)", "termination": "half a plane of Eu, with P at 1.14 Å beneath it as cut"}, "method": {"name": "r²SCAN on a slab", "program": "dft", "known_error": "In our r²SCAN tests on four faces of Fe and Ni, work functions were 0.25 to 1.0 eV too low, and Fe's mean surface energy matched measurement; other magnets' are untested."}, "notes": ["The slab was started in the crystal's magnetic order, and no other was tried at the face.", "The surface stress is rough: in our test on one face of a metal, it went from 0.8 to 1.9 N/m with the mesh and the thickness.", "The moments are sizes, for each element's outermost atoms, however deep those lie. Each is within a sphere whose radius is about 0.4 of its atom's shortest bond, so a change in that bond at the face changes the value by that alone.", "The cut leaves half of one plane on each side, and a face that ends in a whole plane can have very different values.", "The cut breaks 24.8 Eu–P (3.06 Å), 24.8 Eu–Rh (3.19 Å) and 6.2 P–P (2.29 Å) bonds per nm², for the two new faces together.", "The slab is bare and stoichiometric. A learned potential (PET-OMat) chose its cut and starting positions, from which r²SCAN relaxed it. A reconstruction may have been missed, and no other thickness was tried.", "The remaining notes are on the crystal's structure and ground state.", "A real form can lie above another if it is made at high pressure or temperature. DFT can also misrank two forms, as r²SCAN puts rutile above anatase, and hcp Co above bcc.", "r²SCAN can make the volume of a compound of divalent Eu 5% too small.", "r²SCAN puts europium's filled 4f states too high, which often closes a gap.", "r²SCAN can choose the wrong magnetic order in a metal."], "values": {"surface_energy_J_per_m2": 0.96, "work_function_eV": 2.33, "tensile_surface_stress_averaged_over_directions_N_per_m": 2.6, "outer_atoms_move_out_from_slab_middle_A": {"Eu": -0.01}, "moment_within_spheres_of_topmost_atoms_μB": {"Eu": 6.85}, "their_moment_within_spheres_in_the_crystal_μB": {"Eu": 6.65}}, "structure": {"cell": {"a": 4.014, "c": 9.911}, "sites": [["Eu", "2a", 0, 0, 0], ["Rh", "4d", 0, 0.5, 0.25], ["P", "4e", 0, 0, 0.3846]], "relaxed_in": "r²SCAN", "starting_structure": "a calculated one from the Materials Project", "slab": {"atoms": 40, "thickness_A": 19.8, "surface_cell": {"a": 4.01, "b": 8.03, "gamma": 90.0}}}, "ground_state": {"method": "r²SCAN", "program": "dft", "energy_above_hull_meV_per_atom": 70, "magnetic_order": "antiferromagnetic"}, "notes_on_the_results": {"notes": ["Another cut of this face gives 0.97 J/m², as the mean of its two sides.", "The remaining notes are on the crystal's structure and ground state.", "The crystal lies 70 meV per atom above another structure of this formula, one built by analogy with a form of EuIr₂P₂, in space group P3_221."]}, "run_times": {"this_property": ["The learned potential PET-OMat, first guess at the structure, which DFT may not use (10 atoms): 14 s on 4 vCPUs (AMD EPYC).", "The learned potential PET-OMat, screening and relaxations of candidate slabs, 3 runs (at most 96 atoms): from 23 s (1 face) to 2.0 min (12 faces) on 16 vCPUs (Intel Xeon), summing to 3.1 min.", "r²SCAN relaxation in a fixed cell, 5 runs (spin-polarised, cell with vacuum): from 37 s (20 atoms, 81 k-points, 5 steps) to 6.5 min (60 atoms, 18 k-points, 7 steps) on 16 vCPUs, summing to 13 min.", "r²SCAN single point, 10 runs (spin-polarised): from 15 s (10 atoms, 1,372 k-points) to 6.1 min (60 atoms, 42 k-points, cell with vacuum) on 16 vCPUs, summing to 16 min.", "Together these used 8.5 vCPU-hours.", "These runs were for 5 cuts of its faces together."]}}